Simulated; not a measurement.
{"formula": "CeCuGe", "space_group": "P6_3/mmc", "property": "Bader charges", "method": {"name": "r²SCAN, with Bader's analysis of the density", "program": "our DFT code", "known_error": "In our tests on over 100 crystals, our DFT code's and VASP's mean charges of an element differed by 0.01 e in the median, and by about 0.3 e at most, in perchlorates, where our DFT code's match a calculation with all the electrons."}, "notes": ["A Bader charge is not an oxidation state: in a salt it's usually smaller, and in an alloy it also counts how the atoms share the space.", "Our own script averages the atoms' charges, and gives any maximum of the density on a bond between two like atoms of a non-metal or metalloid to those atoms.", "Electrons between the atoms, as in an electride, count as an atom's unless the density has a maximum there.", "The remaining notes are on the crystal's structure and ground state.", "r²SCAN leaves the 4f electron of trivalent Ce at the Fermi level, which can make an insulator a metal. A partly filled 4f shell has several states in r²SCAN, and a calculation can end in one that is up to 0.1 eV per atom above the lowest.", "r²SCAN can give a metal moments that are too large, or that the real one lacks, and can choose the wrong order."], "caution": "The crystal's structure or ground state is in some doubt; see the notes after the results.", "values": {"mean_charges_e": {"Ce": 1.54, "Cu": -0.4, "Ge": -1.14}, "mean_basin_volumes_Å3": {"Ce": 21.4, "Cu": 17.3, "Ge": 24.8}}, "structure": {"cell": {"a": 4.264, "c": 8.068}, "sites": [["Ce", "2a", 0, 0, 0], ["Cu", "2c", "1/3", "2/3", 0.25], ["Ge", "2d", "1/3", "2/3", 0.75]], "relaxed_in": "r²SCAN", "starting_structure": "a measured one from the Crystallography Open Database"}, "ground_state": {"method": "r²SCAN", "program": "our DFT code", "energy_above_hull_meV_per_atom": 0, "magnetic_order": "ferromagnetic", "kind_of_order_is_decided_in_this_method": false}, "notes_on_the_results": {"notes": ["The remaining notes are on the crystal's structure and ground state.", "Learned potentials relaxed some other structures of this formula and put them higher, and DFT didn't calculate them, so one may still be lower.", "The magnetic order is undecided, since the lowest states are too close to rank with confidence."]}, "run_times": {"this_property": ["Our DFT code, r²SCAN single point with Bader charges (6 atoms, 864 k-points, spin-polarised): 2.0 min on 4 vCPUs (AMD EPYC)."]}}